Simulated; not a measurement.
{"formula": "Cs3NaPt2(CN)8·3H2O", "space_group": "C2/c", "property": "electric field gradients and quadrupole couplings", "method": {"name": "r²SCAN+rVV10", "program": "dft", "known_error": "In our tests on 74 crystals, 83 quadrupole couplings of various elements lay typically 10% from the measured ones, and within 25% four times in five, though small ones can be far off."}, "notes": ["The gradients are for atoms at rest. Vzz is the tensor's principal value of largest size. A coupling is the size of eQVzz/h, for the isotope's tabulated quadrupole moment Q (Stone, IAEA, INDC(NDS)-0833, 2021). A site's number counts its element's sites in the structure's order.", "Spin–orbit coupling is left out, which can move the gradients at and beside Pt. In our tests it moved some heavy elements' by next to nothing, and Bi's in Bi₂Se₃ by over half.", "Our tests had no ²H, and no ¹⁴N in a molecule. Where water or a CH₃, NH₃ or NH₄ group turns, a measured coupling is an average, and can be far smaller.", "The remaining notes are on the crystal's structure and ground state.", "In our tests on compounds of Rh, Ir, Pd, Pt or Au with oxygen or a halogen, the gap in r²SCAN+rVV10 was typically 30 to 50% narrower than HSE06's, which may itself be too wide.", "With spin–orbit coupling a gap in r²SCAN+rVV10 is usually too narrow, so it needn't be nearer the real one than the gap without."], "caution": "Some of these results are doubtful; see the notes after them.", "structure": {"cell": {"a": 17.397, "b": 6.99, "c": 18.158, "beta": 118.52}, "sites": [["Cs", "4e", 0, 0.0769, 0.25], ["Cs", "8f", 0.1208, 0.4845, 0.4825], ["Na", "4a", 0, 0, 0], ["Pt", "8f", 0.2421, 0.232, 0.7572], ["C", "8f", 0.1177, 0.2329, 0.6704], ["C", "8f", 0.1333, 0.2641, 0.1569], ["C", "8f", 0.2022, 0.2204, 0.8426], ["C", "8f", 0.2219, 0.2712, 0.3305], ["O", "4e", 0, 0.5038, 0.25], ["O", "8f", 0.1324, 0.0112, 0.4981], ["N", "8f", 0.044, 0.2329, 0.6205], ["N", "8f", 0.0595, 0.2587, 0.1075], ["N", "8f", 0.1748, 0.2018, 0.8893], ["N", "8f", 0.2026, 0.2769, 0.3836], ["H", "8f", 0.0311, 0.4131, 0.7308], ["H", "8f", 0.1455, 0.0589, 0.9588], ["H", "8f", 0.189, 0.0518, 0.5421]], "relaxed_in": "r²SCAN+rVV10", "starting_structure": "a calculated one from the Materials Cloud three-dimensional crystals database, as copied in the data set Massive Atomic Diversity"}, "values": {"sites": {"Cs1": {"Vzz_1e21_V_per_m2": -3.02, "asymmetry": 0.37, "isotope": "133Cs", "quadrupole_coupling_size_MHz": 0.25, "highest_NQR_line_MHz": 0.053}, "Cs2": {"Vzz_1e21_V_per_m2": -3.73, "asymmetry": 0.83, "isotope": "133Cs", "quadrupole_coupling_size_MHz": 0.31, "highest_NQR_line_MHz": 0.061}, "Na": {"Vzz_1e21_V_per_m2": -1.11, "asymmetry": 0.53, "Vzz_axis": "towards a neighbouring O", "isotope": "23Na", "quadrupole_coupling_size_MHz": 2.79, "highest_NQR_line_MHz": 1.46}, "Pt": {"Vzz_1e21_V_per_m2": null}, "C1": {"Vzz_1e21_V_per_m2": -5.58, "asymmetry": 0.08}, "C2": {"Vzz_1e21_V_per_m2": -5.48, "asymmetry": 0.04}, "C3": {"Vzz_1e21_V_per_m2": -5.45, "asymmetry": 0.05}, "C4": {"Vzz_1e21_V_per_m2": -5.4, "asymmetry": 0.09}, "O1": {"Vzz_1e21_V_per_m2": -16.2, "asymmetry": 0.78, "isotope": "17O", "quadrupole_coupling_size_MHz": 10.0, "highest_NQR_line_MHz": 2.74}, "O2": {"Vzz_1e21_V_per_m2": -14.5, "asymmetry": 0.79, "isotope": "17O", "quadrupole_coupling_size_MHz": 8.95, "highest_NQR_line_MHz": 2.45}, "N1": {"Vzz_1e21_V_per_m2": -7.62, "asymmetry": 0.03, "isotope": "14N", "quadrupole_coupling_size_MHz": 3.77, "highest_NQR_line_MHz": 2.85}, "N2": {"Vzz_1e21_V_per_m2": -7.38, "asymmetry": 0.07, "isotope": "14N", "quadrupole_coupling_size_MHz": 3.65, "highest_NQR_line_MHz": 2.8}, "N3": {"Vzz_1e21_V_per_m2": -7.11, "asymmetry": 0.01, "isotope": "14N", "quadrupole_coupling_size_MHz": 3.51, "highest_NQR_line_MHz": 2.65}, "N4": {"Vzz_1e21_V_per_m2": -7.77, "asymmetry": 0.05, "isotope": "14N", "quadrupole_coupling_size_MHz": 3.84, "highest_NQR_line_MHz": 2.93}, "H1": {"Vzz_1e21_V_per_m2": 4.28, "asymmetry": 0.13, "isotope": "2H", "quadrupole_coupling_size_MHz": 0.296, "highest_NQR_line_MHz": 0.232}, "H2": {"Vzz_1e21_V_per_m2": 3.56, "asymmetry": 0.13, "isotope": "2H", "quadrupole_coupling_size_MHz": 0.246, "highest_NQR_line_MHz": 0.193}, "H3": {"Vzz_1e21_V_per_m2": 4.06, "asymmetry": 0.12, "isotope": "2H", "quadrupole_coupling_size_MHz": 0.281, "highest_NQR_line_MHz": 0.219}}}, "ground_state": {"method": "r²SCAN+rVV10", "program": "dft", "energy_above_hull_meV_per_atom": 98, "magnetic_order": "none"}, "notes_on_the_results": {"notes": ["In 10²¹ V/m², Vzz comes out as +57.3 (asymmetry 0.03) at Pt. That isn't given as a value, since it's what is left of large parts that cancel, on which our codes have disagreed.", "Where the asymmetry is near 1, Vzz's sign and axis say little.", "The remaining notes are on the crystal's structure and ground state.", "The ground state's band edges weren't searched for again with spin–orbit coupling, so its gap with that may be too wide."]}, "run_times": {"this_property": ["r²SCAN+rVV10 single point with electric field gradients (62 atoms, 48 k-points): 34 s on 16 vCPUs (Intel Xeon)."]}}